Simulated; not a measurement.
{"formula": "Tl2HgCl2", "space_group": "Cmcm", "property": "refractive index and optical absorption", "method": {"name": "r²SCAN+rVV10 by independent particles, moved to HSE06's gap, without excitons, local fields, phonons or spin–orbit coupling", "program": "dft", "known_error": "In our tests on 54 crystals with direct gaps over 1.2 eV, it missed the refractive index measured below the gap by 3% on average, while Abbe numbers were about a quarter too high, and absorption near the edge was often only half the measured."}, "notes": ["If p, d or f levels of Tl and Hg form a band edge, spin–orbit coupling mixes them, which can brighten a weak or forbidden transition, though not one that parity forbids, and can shrink the spread between polarisations.", "The onsets share the error of HSE06's gap. In our tests on ten halides of Tl or Pb, HSE06 without spin–orbit coupling missed the measured gap by 0.3 eV on average, either way.", "In our tests on five halides of Tl or Pb, HSE06's gap with the coupling was 0.4 to 1.0 eV narrower than the measured one.", "Coordinates of k are in the reciprocal axes of the conventional cell.", "The remaining notes are on the crystal's structure and ground state.", "Without spin–orbit coupling, the gap in r²SCAN+rVV10 of a halide of Tl or Pb is typically about 10% too narrow.", "With spin–orbit coupling a gap in r²SCAN+rVV10 is usually too narrow, so it needn't be nearer the real one than the gap without."], "caution": "Some of these results are doubtful; see the notes after them.", "structure": {"cell": {"a": 5.209, "b": 19.973, "c": 5.458}, "sites": [["Tl", "4c", 0, 0.0752, 0.25], ["Tl", "4c", 0, 0.2693, 0.25], ["Hg", "4c", 0, 0.4601, 0.25], ["Cl", "4c", 0, 0.6562, 0.25], ["Cl", "4c", 0, 0.852, 0.25]], "relaxed_in": "r²SCAN+rVV10", "starting_structure": "a calculated one from the Alexandria database"}, "values": {"refractive_index_at_long_wavelengths": 2.58, "electronic_permittivity": 6.68, "refractive_index_at_589_nm": 2.79, "refractive_index_at_589_nm_by_polarisation": {"along a": 2.82, "along b": 2.69, "along c": 2.9}, "birefringence_at_long_wavelengths": 0.207, "birefringence_at_589_nm": 0.21, "abbe_number": null, "onset_of_direct_absorption_at_1_per_μm_eV": 1.73, "onset_above_band_gap_eV": 0.33, "onset_of_direct_absorption_at_10_per_μm_eV": 2.79, "direct_absorption_at_589_nm_per_μm": 7.5, "efficiency_of_an_ideal_solar_cell_0.5_μm_thick_by_direct_absorption_percent": 22.5}, "ground_state": {"method": "r²SCAN+rVV10", "program": "dft", "energy_above_hull_meV_per_atom": 62, "magnetic_order": "none"}, "notes_on_the_results": {"notes": ["Every transition is moved up by 0.14 eV, which makes the least direct gap 1.62 eV, as in HSE06. The band gap in HSE06 is 1.39 eV, and without phonons nothing is absorbed between the two.", "The transition across r²SCAN+rVV10's least direct gap, at a point near k = (0.06, 1, 0), is weak: its Kane energy 2|p|²/m is 0.84 eV, as a mean over polarisations (0.00 along a, 2.5 along b and 0.00 along c). The first transition at that point whose mean Kane energy is 1 eV or more lies 0.16 eV higher.", "Some polarisation reaches 1 per μm at 1.65 eV, and at 2.72 eV all of them do, a spread of 1.08 eV. By axis, it is first reached at 2.72 eV along a, 1.65 eV along b and 1.72 eV along c.", "Up to 9 eV, the mean ε₂, smoothed by 0.1 eV, has peaks of 2.0 at 2.0 eV and 9.8 at 4.4 eV.", "Light of 589 nm lies above the direct gap, so the index there is the real part of a complex one, which we haven't tested and which can change fast with the wavelength. The mean index doesn't rise from 656 nm to 486, where it is 3.02 and 2.89, so it has no Abbe number.", "Sunlight (AM1.5G) offers 33.2 mA/cm² above the band gap of 1.39 eV, of which a film 500 nm thick on a mirror, with no reflection at its front, absorbs 22.5 by direct transitions. With only the radiative loss of a perfect absorber with that gap, a film's efficiency would be 22.5%.", "Spin–orbit coupling, which is left out, narrows the least direct gap by 0.27 eV, and may move the onsets by as much. The absorption at 589 nm could then be much stronger.", "The remaining notes are on the crystal's structure and ground state.", "The crystal's relaxation began in space group P2_1/m with 10 atoms in the primitive cell, and ended within 0.03 Å of the higher symmetry of space group Cmcm.", "The crystal's strongest bonds, judged by their lengths, formed layers before its relaxation, and now form a three-dimensional network."]}, "run_times": {"this_property": ["HSE06 single point with band energies (10 atoms, 60 k-points, bands at 7 k-points): 30 s on 16 vCPUs (Intel Xeon).", "r²SCAN+rVV10 single point with independent-particle optics (10 atoms, 75 k-points, 111 bands, k·p interpolation between the k-points): 94 s on 4 vCPUs (Intel Xeon).", "r²SCAN+rVV10 single point with independent-particle optics (10 atoms, 75 k-points, 1 k-point for the optics, 16 empty bands): 41 s on 4 vCPUs (Intel Xeon).", "Together these used 17 vCPU-minutes."]}}